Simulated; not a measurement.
{"formula": "PtSi3P2", "space_group": "P1", "property": "point defect", "of": {"defect": "Pt vacancy", "site": ["Pt", "1a", 0, 0, 0]}, "method": {"name": "HSE06 supercell at one k-point, with the atoms held where r²SCAN left them after a search in PBEsol, and corrected for its size", "program": "VASP 6.6.1, with our DFT code for the band gap and the permittivities, our DFT code for the step to the valence-band top, and pydefect 0.10.1 for the correction", "known_error": "This sort of defect wasn't checked systematically, but donors' levels deeper than 0.1 eV were 0.3 eV from measured ones on average, and anion vacancies' 0.5 eV. Any check of this hybrid's levels against measurement, here or in the notes, used r²SCAN's step from the supercell's highest filled level to the valence-band top. None was repeated with the hybrid's own step, which is used here. That step is calculated in our DFT code, and is taken to be the same in VASP."}, "caution": "Some of these results are doubtful; see the notes after them.", "structure": {"cell": {"a": 4.868, "b": 5.502, "c": 8.104, "alpha": 91.51, "beta": 93.48, "gamma": 108.03}, "sites": [["Pt", "1a", 0, 0, 0], ["Pt", "1a", 0.1471, 0.283, 0.442], ["Si", "1a", 0.2045, 0.7375, 0.8379], ["Si", "1a", 0.3245, 0.0389, 0.2457], ["Si", "1a", 0.5012, 0.3092, 0.6743], ["Si", "1a", 0.7083, 0.6155, 0.1107], ["Si", "1a", 0.8134, 0.2471, 0.1961], ["Si", "1a", 0.8156, 0.8932, 0.5152], ["P", "1a", 0.339, 0.403, 0.9203], ["P", "1a", 0.4431, 0.682, 0.3273], ["P", "1a", 0.6423, 0.9778, 0.7593], ["P", "1a", 0.9427, 0.5554, 0.6046]], "relaxed_in": "r²SCAN", "starting_structure": "a calculated one from the Materials Project"}, "values": {"host_band_gap_eV": 1.02, "stable_charges": [0, -1, -2], "transition_levels": [{"charges": "0/-1", "above_valence_band_eV": 0.57, "below_conduction_band_eV": 0.45}, {"charges": "-1/-2", "above_valence_band_eV": 0.93, "below_conduction_band_eV": 0.09}]}, "ground_state": {"method": "r²SCAN", "program": "our DFT code", "energy_above_hull_meV_per_atom": 0, "magnetic_order": "none"}, "notes_on_the_results": {"notes": ["Charges from +2 to −4 were calculated, in a supercell of 48 atoms whose images lie 9.7 Å apart. There, at one mean-value k-point, away from Γ, VASP relaxed 22 defect structures with PBEsol, and then, with r²SCAN, the best at each charge that the defect held. A relaxation stops, often at its first step in the second functional, once it is predicted to gain under 4 meV more in the first or 8 meV in the second, and that gain is counted. One that runs out of steps may have up to 50 meV left. The size correction (after Kumagai and Oba) uses a static permittivity of 17.3 to 18.7 by axis. Of two sites it is on the one that is lowest at a charge of 0, by 0.01 eV in PBEsol. Its other charges were started only there, and on another site its levels may differ.", "VASP then ran HSE06 on six of the defect's structures and on the perfect cell, with the atoms held. Those are the states that were stable in r²SCAN or might become so, and the hybrid hasn't tested any other charge. The valence-band top is the perfect cell's highest level, moved by HSE06's own step from its k-point to the true top, and the gap of 1.0 eV is HSE06's by our DFT code. These values leave out spin–orbit coupling, which narrows the ground state's gap by 0.02 eV. The step from the perfect cell's highest filled level to the valence-band top is 0.50 eV, by two HSE06 runs in our DFT code on r²SCAN's structures: the perfect supercell at its one k-point, and the crystal's own cell on a k-mesh. Having only one k-point shifts that level, usually downwards through the exact exchange, and counting the step from it cancels that error.", "As the Fermi level rises through the gap, the defect's charge goes from 0 to −1, then −2. (0/−1) lies 0.57 eV above the valence-band top and 0.45 eV below the conduction-band bottom. (−1/−2) lies 0.93 eV above the valence-band top and 0.09 eV below the conduction-band bottom. No positive state was found to be stable in the gap (though the crossing (+1/0) lies only 0.23 eV inside the valence band).", "Counting from the valence-band top, the study from r²SCAN's energies, in the same gap, has (0/−1) at 0.57 eV; (−1/−2) at 1.01 eV.", "At a charge of 0, its 4 nearest Si (at first 2.39 to 2.45 Å away) move by up to 0.5 Å outwards and 0.3 Å inwards, and its 2 nearest P (at first 2.45 to 2.51 Å away) move about 0.05 Å inwards, and 3 atoms have between them formed 2 Si–Si bonds of 2.57 to 2.64 Å. At a charge of −1, with one unpaired electron and 45% of the atoms' spin on one Si, its 4 nearest Si (at first 2.39 to 2.45 Å away) move by up to 0.1 Å outwards and 0.3 Å inwards, and its 2 nearest P (at first 2.45 to 2.51 Å away) move about 0.05 Å inwards, and two Si have formed a bond of 2.57 Å. At a charge of −2, its 4 nearest Si (at first 2.39 to 2.45 Å away) move by up to 0.4 Å inwards, and its 2 nearest P (at first 2.45 to 2.51 Å away) move about 0.05 Å inwards, and two Si have formed a bond of 2.52 Å.", "That near the conduction-band bottom, and at so high a charge, (−1/−2) may not lie in the gap at all, given the error of the correction for the cell's size.", "The remaining notes are on the crystal's structure and ground state.", "At its size, the gap in r²SCAN is typically 20 to 40% too narrow, by our tests, and can be under half the real one."]}, "run_times": {"this_property": ["Our DFT code, r²SCAN single point (12 atoms, 48 k-points): 16 s on 4 vCPUs (AMD EPYC).", "Our DFT code, HSE06 single point with band energies (12 atoms, 80 k-points, bands at 7 k-points): 3.8 min on 16 vCPUs (AMD EPYC).", "Our DFT code, r²SCAN single point with band energies (12 atoms, 96 k-points, bands at 4 k-points): 19 s on 4 vCPUs (AMD EPYC).", "Our DFT code, r²SCAN DFPT Γ-point phonons, permittivity and Born charges with their ground state (12 atoms, 120 k-points, further k-points of its own for the field's response): 2.0 min on 16 vCPUs (AMD EPYC).", "pydefect, finite-size charge corrections, 29 runs: 2 to 3 s each on 4 vCPUs, summing to 61 s.", "Our DFT code, HSE06 single point of the perfect supercell for the step to the valence-band top (48 atoms, 1 k-point): 13 s on 16 vCPUs (Intel Xeon).", "Our DFT code, HSE06 single point with band edges for the step to the valence-band top (12 atoms, 90 k-points): 24 s on 16 vCPUs (Intel Xeon).", "Its runs, timed or not, include those on the perfect crystal, and the semilocal search for the defect's structures."]}}